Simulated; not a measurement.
{"formula": "Sm3AgSiS7", "space_group": "P6_3", "property": "infrared spectrum", "method": {"name": "r²SCAN, from the harmonic vibrations at Γ and the Born charges", "program": "our DFT code", "known_error": "In our tests of r²SCAN on 200 measured infrared and Raman lines of 41 crystals, half of the frequencies were within 1.6% and nine in ten within 7%, soft ones worst, but no intensity was compared with a measurement; none of those tests used our PAW files with 4f in the core."}, "notes": ["By symmetry, the optical modes are 12E2, seen in Raman spectra alone; 11A + 11E1, seen in both Raman and infrared spectra; and 12B, seen in neither.", "Only a few kinds of bond are examined in naming a mode's motion, so it may also stretch others.", "The lines are at their harmonic, transverse frequencies. Stability away from Γ wasn't calculated. Intensities are areas, averaged over directions and for a mole of the formula as it's written. A relative one has the largest as 100, and is null where symmetry forbids the line. Brackets give the direction of the field that is absorbed. Only the main shares of the kinetic energy are given.", "The remaining notes are on the crystal's structure and ground state.", "Sm is calculated as trivalent, with its 4f electrons held in the core, so their moment and levels are left out. Its PAW file is pslibrary's, regenerated with an added f projector that was set by agreement with VASP.", "Sm's empty 4f level may really lie below the conduction band, and narrow the gap.", "r²SCAN puts Cu's and Ag's filled d levels too high, so such a compound's gap is typically 0.6 to 1.1 eV too narrow, and can close."], "values": {"infrared_active_lines": 22, "strongest_line_cm-1": 494, "its_intensity_km_per_mol": 1003, "total_intensity_km_per_mol": 5277, "highest_polar_longitudinal_frequency_cm-1": 569, "lines": [{"frequency_cm-1": 35, "symmetry": "A (∥ c)", "relative_intensity": 0, "raman_active": true, "kinetic_energy": "Ag 84%"}, {"frequency_cm-1": 53, "symmetry": "A (∥ c)", "relative_intensity": 0, "raman_active": true, "kinetic_energy": "Sm 85%"}, {"frequency_cm-1": 75, "symmetry": "E1 (⊥ c)", "relative_intensity": 0, "raman_active": true, "kinetic_energy": "Sm 87%"}, {"frequency_cm-1": 78, "symmetry": "E2", "relative_intensity": null, "raman_active": true, "kinetic_energy": "Sm 67%, Ag 23%"}, {"frequency_cm-1": 85, "symmetry": "E2", "relative_intensity": null, "raman_active": true, "kinetic_energy": "Sm 65%, Ag 21%"}, {"frequency_cm-1": 85, "symmetry": "B", "relative_intensity": null, "raman_active": false, "kinetic_energy": "Sm 95%"}, {"frequency_cm-1": 89, "symmetry": "B", "relative_intensity": null, "raman_active": false, "kinetic_energy": "Sm 83%"}, {"frequency_cm-1": 89, "symmetry": "E1 (⊥ c)", "relative_intensity": 2, "raman_active": true, "kinetic_energy": "Sm 53%, Ag 37%"}, {"frequency_cm-1": 93, "symmetry": "E2", "relative_intensity": null, "raman_active": true, "kinetic_energy": "Sm 52%, Ag 37%"}, {"frequency_cm-1": 103, "symmetry": "E2", "relative_intensity": null, "raman_active": true, "kinetic_energy": "Sm 91%"}, {"frequency_cm-1": 115, "symmetry": "E1 (⊥ c)", "relative_intensity": 0, "raman_active": true, "kinetic_energy": "Sm 49%, Ag 28%, S 19%"}, {"frequency_cm-1": 121, "symmetry": "B", "relative_intensity": null, "raman_active": false, "kinetic_energy": "Sm 90%"}, {"frequency_cm-1": 134, "symmetry": "A (∥ c)", "relative_intensity": 4, "raman_active": true, "kinetic_energy": "Sm 50%, S 43%"}, {"frequency_cm-1": 137, "symmetry": "E1 (⊥ c)", "relative_intensity": 77, "raman_active": true, "kinetic_energy": "S 50%, Sm 33%, Si 16%"}, {"frequency_cm-1": 139, "symmetry": "B", "relative_intensity": null, "raman_active": false, "kinetic_energy": "Ag 97%"}, {"frequency_cm-1": 147, "symmetry": "E2", "relative_intensity": null, "raman_active": true, "kinetic_energy": "S 62%, Si 22%", "motion": "shifts SiS₄ groups"}, {"frequency_cm-1": 148, "symmetry": "A (∥ c)", "relative_intensity": 6, "raman_active": true, "kinetic_energy": "Sm 51%, S 46%"}, {"frequency_cm-1": 165, "symmetry": "A (∥ c)", "relative_intensity": 56, "raman_active": true, "kinetic_energy": "S 67%, Sm 29%"}, {"frequency_cm-1": 167, "symmetry": "B", "relative_intensity": null, "raman_active": false, "kinetic_energy": "S 67%, Sm 21%", "motion": "shifts SiS₄ groups"}, {"frequency_cm-1": 170, "symmetry": "E1 (⊥ c)", "relative_intensity": 25, "raman_active": true, "kinetic_energy": "S 92%"}, {"frequency_cm-1": 180, "symmetry": "E2", "relative_intensity": null, "raman_active": true, "kinetic_energy": "S 95%", "motion": "turns SiS₄ groups"}, {"frequency_cm-1": 194, "symmetry": "E1 (⊥ c)", "relative_intensity": 17, "raman_active": true, "kinetic_energy": "S 92%"}, {"frequency_cm-1": 196, "symmetry": "A (∥ c)", "relative_intensity": 46, "raman_active": true, "kinetic_energy": "S 86%"}, {"frequency_cm-1": 200, "symmetry": "B", "relative_intensity": null, "raman_active": false, "kinetic_energy": "S 93%"}, {"frequency_cm-1": 208, "symmetry": "E1 (⊥ c)", "relative_intensity": 41, "raman_active": true, "kinetic_energy": "S 94%"}, {"frequency_cm-1": 210, "symmetry": "E2", "relative_intensity": null, "raman_active": true, "kinetic_energy": "S 96%"}, {"frequency_cm-1": 224, "symmetry": "E2", "relative_intensity": null, "raman_active": true, "kinetic_energy": "S 95%", "motion": "bends SiS₄ groups"}, {"frequency_cm-1": 231, "symmetry": "B", "relative_intensity": null, "raman_active": false, "kinetic_energy": "S 95%"}, {"frequency_cm-1": 233, "symmetry": "E2", "relative_intensity": null, "raman_active": true, "kinetic_energy": "S 96%"}, {"frequency_cm-1": 234, "symmetry": "A (∥ c)", "relative_intensity": 0, "raman_active": true, "kinetic_energy": "S 93%", "motion": "turns SiS₄ groups"}, {"frequency_cm-1": 238, "symmetry": "E1 (⊥ c)", "relative_intensity": 52, "raman_active": true, "kinetic_energy": "S 86%", "motion": "bends SiS₄ groups"}, {"frequency_cm-1": 251, "symmetry": "B", "relative_intensity": null, "raman_active": false, "kinetic_energy": "S 97%"}, {"frequency_cm-1": 278, "symmetry": "E2", "relative_intensity": null, "raman_active": true, "kinetic_energy": "S 87%"}, {"frequency_cm-1": 288, "symmetry": "A (∥ c)", "relative_intensity": 9, "raman_active": true, "kinetic_energy": "S 89%", "motion": "bends SiS₄ groups"}, {"frequency_cm-1": 289, "symmetry": "E1 (⊥ c)", "relative_intensity": 20, "raman_active": true, "kinetic_energy": "S 91%"}, {"frequency_cm-1": 290, "symmetry": "B", "relative_intensity": null, "raman_active": false, "kinetic_energy": "S 98%", "motion": "stretches Ag–S"}, {"frequency_cm-1": 305, "symmetry": "B", "relative_intensity": null, "raman_active": false, "kinetic_energy": "S 88%", "motion": "bends SiS₄ groups"}, {"frequency_cm-1": 310, "symmetry": "A (∥ c)", "relative_intensity": 7, "raman_active": true, "kinetic_energy": "S 94%", "motion": "stretches Ag–S"}, {"frequency_cm-1": 316, "symmetry": "E2", "relative_intensity": null, "raman_active": true, "kinetic_energy": "S 91%", "motion": "stretches Ag–S"}, {"frequency_cm-1": 319, "symmetry": "E1 (⊥ c)", "relative_intensity": 1, "raman_active": true, "kinetic_energy": "S 90%", "motion": "stretches Ag–S"}, {"frequency_cm-1": 394, "symmetry": "B", "relative_intensity": null, "raman_active": false, "kinetic_energy": "S 99%", "motion": "stretches Si–S symmetrically"}, {"frequency_cm-1": 395, "symmetry": "A (∥ c)", "relative_intensity": 0, "raman_active": true, "kinetic_energy": "S 100%", "motion": "stretches Si–S symmetrically"}, {"frequency_cm-1": 494, "symmetry": "E1 (⊥ c)", "relative_intensity": 100, "raman_active": true, "kinetic_energy": "Si 61%, S 39%", "motion": "stretches Si–S antisymmetrically"}, {"frequency_cm-1": 511, "symmetry": "E2", "relative_intensity": null, "raman_active": true, "kinetic_energy": "Si 61%, S 39%", "motion": "stretches Si–S antisymmetrically"}, {"frequency_cm-1": 550, "symmetry": "A (∥ c)", "relative_intensity": 60, "raman_active": true, "kinetic_energy": "Si 61%, S 39%", "motion": "stretches Si–S antisymmetrically"}, {"frequency_cm-1": 555, "symmetry": "B", "relative_intensity": null, "raman_active": false, "kinetic_energy": "Si 62%, S 38%", "motion": "stretches Si–S antisymmetrically"}]}, "structure": {"cell": {"a": 10.209, "c": 5.711}, "sites": [["Ag", "2a", 0, 0, 0], ["Sm", "6c", 0.1243, 0.36, 0.4537], ["Si", "2b", "1/3", "2/3", 0.8632], ["S", "2b", "1/3", "2/3", 0.231], ["S", "6c", 0.093, 0.2697, 0.9703], ["S", "6c", 0.1139, 0.5898, 0.7167]], "relaxed_in": "r²SCAN", "starting_structure": "a calculated one from the Materials Project"}, "ground_state": {"method": "r²SCAN", "program": "our DFT code", "energy_above_hull_meV_per_atom": 0, "magnetic_order_without_4f_moments": "none"}, "notes_on_the_results": {"notes": ["The Born charges, as means over directions and each element's atoms, are 0.51 for Ag, 4.06 for Sm, 2.96 for Si and −2.24 for S. A line's dipole needn't follow from the mean Born charges, since their principal values run from 3.32 to 4.85 for Sm and from −2.83 to −1.58 for S."]}, "run_times": {"this_property": ["Our DFT code, r²SCAN DFPT Γ-point phonons, permittivity and Born charges with their ground state (24 atoms, 45 k-points, 288-point k-mesh for the field's response in a reduced basis): 30 min on 16 vCPUs (Intel Xeon)."]}}